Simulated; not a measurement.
{"formula": "MnGeON", "space_group": "P4/nmm", "property": "altermagnetism and spin splitting", "method": {"name": "r²SCAN+rVV10", "program": "dft", "known_error": "Its classing of a given order agreed with a second analysis for all 137 antiferromagnets in our tests, so it is as sure as the calculated order and structure."}, "notes": ["In the calculated order, spins are opposed in all of the Mn–Mn pairs at 2.59 Å and in none at 3.66 Å. The real crystal's pattern can be another.", "The remaining notes are on the crystal's structure and ground state.", "r²SCAN+rVV10 can give a metal moments that are too large, or that the real one lacks, and can choose the wrong order."], "caution": "The crystal's structure or ground state is in some doubt; see the notes after the results.", "values": {"is_altermagnet": false, "largest_spin_moment_within_a_sphere_μB": 2.88}, "structure": {"origin_choice": 2, "cell": {"a": 3.658, "c": 8.146}, "sites": [["Mn", "2a", 0.75, 0.25, 0], ["Ge", "2c", 0.25, 0.25, 0.3772], ["O", "2b", 0.75, 0.25, 0.5], ["N", "2c", 0.25, 0.25, 0.9292]], "relaxed_in": "r²SCAN+rVV10", "starting_structure": "a calculated one from the Open Quantum Materials Database"}, "ground_state": {"method": "r²SCAN+rVV10", "program": "dft", "energy_above_hull_meV_per_atom": 349, "magnetic_order": "antiferromagnetic"}, "notes_on_the_results": {"notes": ["It isn't an altermagnet, since an inversion takes one spin's atoms to the other's, which makes the two spins' bands the same at every k-point. None of the orders that were searched is one.", "The remaining notes are on the crystal's structure and ground state.", "Another structure of this formula, one from OQMD in space group Pmc2_1, lies 8 meV per atom below the crystal.", "The ground state's bands, in r²SCAN+rVV10, touch or overlap only slightly, and that functional can close a real gap."]}}